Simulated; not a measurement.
{"formula": "Ca2Ni2O5", "space_group": "Pbam", "property": "magnetic moments under pressure", "method": {"name": "r²SCAN+U (U = 2.4 eV on Ni), from cells of slightly less and more volume with the shape and atoms relaxed, at 0 K", "program": "dft", "known_error": "In our tests of r²SCAN on three strongly magnetic metals, the net moment's fall with pressure was within 12% of the measured one in two of them, but three times too small in YFe₂, and in 29 crystals whose d ln m/d ln V was 1 or more, another meta-GGA found no magnetic order in half, and typically differed by a factor of two in the rest."}, "notes": ["The remaining notes are on the crystal's structure and ground state.", "r²SCAN+U can choose the wrong magnetic order, or give one to a crystal that really has none."], "caution": "The crystal's structure or ground state is in some doubt; see the notes after the results.", "values": {"log_moment_slope_with_log_volume": 1.54, "hydrostatic_bulk_modulus_GPa": 121}, "structure": {"cell": {"a": 5.311, "b": 10.048, "c": 3.756}, "sites": [["Ca", "4g", 0.1936, 0.1308, 0], ["Ni", "4h", 0.2313, 0.3737, 0.5], ["O", "2b", 0, 0, 0.5], ["O", "4g", 0.2123, 0.3955, 0], ["O", "4h", 0.0777, 0.711, 0.5]], "relaxed_in": "r²SCAN+U (U = 2.4 eV on Ni)", "starting_structure": "a calculated one from the Materials Project"}, "ground_state": {"method": "r²SCAN+U", "program": "dft", "energy_above_hull_meV_per_atom": 98, "magnetic_order": "ferromagnetic"}, "notes_on_the_results": {"notes": ["With 2% less and more volume (steps of 0.02 in ln V), and the shape and atoms relaxed, in the same magnetic order, the pressure changes by +2.54 and −2.31 GPa, which is a bulk modulus of 121 GPa. Each 1% of volume changes a by 0.32%, b by 0.45% and c by 0.23%.", "The integral of the spin density's size, which is 0.34 μB per atom, changes by −2.92% when squeezed and by +3.23% when stretched, so d ln m/d ln V is 1.54. The net moment doesn't change.", "The remaining notes are on the crystal's structure and ground state.", "The crystal comes out as a metal with its U, which suits insulators: a U favours moments, and an order of charges or orbitals that would open a gap can be missed."]}, "run_times": {"this_property": ["r²SCAN+U relaxation in a fixed cell, 8 runs (18 atoms, 440 k-points, spin-polarised): from 52 s to 2.3 min (both of those: 2 steps) on 16 vCPUs (Intel Xeon), summing to 11 min."]}}